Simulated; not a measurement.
{"formula": "MnCo3Ga2", "space_group": "Cmmm", "property": "orbital make-up of the electronic states", "method": {"name": "r²SCAN, with Löwdin's projections of the states", "program": "our DFT code", "known_error": "In our tests on 61 crystals, our DFT code and VASP agreed within 0.05 eV on a centre and 1 point on a share nine times in ten, but another choice of orbitals often changes a share by 10 to 60% of itself, and typically moves a centre by 0.1 eV, or by 0.3 for an early metal's d and 0.7 for a metal's p."}, "notes": ["Our DFT code projects the states on free atoms' orbitals, made orthogonal by Löwdin's method, and our own script averages over energy, so counts and shares are approximate.", "A shell's centre is the mean energy of the middle 80% of its filled states, over all its element's atoms, and its marks are the means around their 10% and 90% points. Its count includes its share of the bonds, so a formally empty shell has one too.", "Energies are from the Fermi level, and states are counted down to −12 eV, or −17 for Ga 4s and Ga 4p. A shell may have gaps between its marks, so its centre is a mean and needn't be a level. Weight in a distant band can pull a mark far out, and the centre too.", "Densities of states are of both spins, and are converged to about 5%, except beside narrow peaks and in dips. Those at the Fermi level are averaged over about 0.1 eV, so beside a steep edge they take in its tail.", "The rest of the states lies in shells that aren't named, such as most elements' outer s, or in no orbital, as between the atoms. Most metals' empty p shells aren't projected on, so their neighbours' counts and shares take in part of that weight.", "The remaining notes are on the crystal's structure and ground state.", "r²SCAN puts the magnetic metals Cr, Fe and Co too low in energy beside many of their compounds, so one that has been made can seem unstable, most of all where that element is among its competing phases.", "r²SCAN can give a metal moments that are too large, or that the real one lacks, and can choose the wrong order."], "values": {"filled_shells": {"Mn 3d": {"electrons_per_atom": 5.7, "centre_eV": -2.39, "lower_mark_eV": -4.4, "upper_mark_eV": -0.9}, "Co 3d": {"electrons_per_atom": 7.9, "centre_eV": -1.88, "lower_mark_eV": -3.8, "upper_mark_eV": -0.6}, "Ga 4s": {"electrons_per_atom": 1.1, "centre_eV": -7.56, "lower_mark_eV": -10.3, "upper_mark_eV": -3.7}, "Ga 4p": {"electrons_per_atom": 2.5, "centre_eV": -4.2, "lower_mark_eV": -8.2, "upper_mark_eV": -1.5}}, "states_at_the_fermi_level_per_eV_per_atom": 0.44, "mean_states_per_eV_per_atom_in_ranges_from_the_fermi_level": {"−1.5 to 0 eV": 1.42, "−0.3 to 0 eV": 0.43, "0 to 0.3 eV": 0.37, "0 to 1.5 eV": 0.38}, "shares_at_the_fermi_level_percent": {"Co 3d": 57, "Mn 3d": 17, "Ga 4p": 13, "Ga 4s": 2, "the rest": 11}, "states_at_the_fermi_level_per_eV_per_atom_of_its_element": {"Mn 3d": 0.46, "Co 3d": 0.5, "Ga 4s": 0.024, "Ga 4p": 0.17}}, "structure": {"cell": {"a": 3.989, "b": 11.938, "c": 2.967}, "sites": [["Mn", "2a", 0, 0, 0], ["Co", "2c", 0.5, 0, 0.5], ["Co", "4j", 0, 0.1702, 0.5], ["Ga", "4i", 0, 0.339, 0]], "relaxed_in": "r²SCAN", "starting_structure": "a calculated one from the Alexandria database"}, "ground_state": {"method": "r²SCAN", "program": "our DFT code", "energy_above_hull_meV_per_atom": 14, "magnetic_order": "antiferromagnetic"}, "notes_on_the_results": {"notes": ["Within 1.5 eV of the Fermi level the density of states, per eV and atom and averaged over about 0.1 eV, is highest (2.46) at −1.40 eV. It stays above half of that from −2.03 to −0.48 eV. Within 1.5 eV of the Fermi level it is lowest (0.20) at +1.20 eV.", "The remaining notes are on the crystal's structure and ground state.", "The crystal lies 14 meV per atom above another structure of this formula, one built by analogy with a form of TiCo₃Ga₂, in space group P-3m1."]}, "run_times": {"this_property": ["Our DFT code, r²SCAN single point with density of states (12 atoms, 324 k-points, 2,244-point k-mesh for the density of states, spin-polarised): 58 s on 16 vCPUs (AMD EPYC)."]}}